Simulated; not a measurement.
{"formula": "Pd6Zn5Al", "space_group": "Immm", "property": "Bader charges", "method": {"name": "r²SCAN, with Bader's analysis of the density", "program": "our DFT code", "known_error": "In our tests on over 100 crystals, our DFT code's and VASP's mean charges of an element differed by 0.01 e in the median, and by about 0.3 e at most, in perchlorates, where our DFT code's match a calculation with all the electrons."}, "notes": ["Sites are numbered by element in the order of the structure's list, and are given only where an element's atoms differ by 0.05 e or more.", "A Bader charge is not an oxidation state: in a salt it's usually smaller, and in an alloy it also counts how the atoms share the space.", "Our own script averages the atoms' charges, and gives any maximum of the density on a bond between two like atoms of a non-metal or metalloid to those atoms.", "Electrons between the atoms, as in an electride, count as an atom's unless the density has a maximum there."], "caution": "The crystal's structure or ground state is in some doubt; see the notes after the results.", "values": {"mean_charges_e": {"Pd": -0.69, "Zn": 0.45, "Al": 1.86}, "charges_of_unlike_sites_e": {"Pd1": -0.79, "Pd2": -0.64}, "mean_basin_volumes_Å3": {"Pd": 17.4, "Zn": 11.3, "Al": 6.4}}, "structure": {"cell": {"a": 4.062, "b": 6.772, "c": 12.176}, "sites": [["Pd", "4g", 0, 0.2586, 0], ["Pd", "8l", 0, 0.2458, 0.3347], ["Zn", "2b", 0, 0.5, 0.5], ["Zn", "4i", 0, 0, 0.1647], ["Zn", "4j", 0.5, 0, 0.3294], ["Al", "2c", 0.5, 0.5, 0]], "relaxed_in": "r²SCAN", "starting_structure": "a calculated one from the Alexandria database"}, "ground_state": {"method": "r²SCAN", "program": "our DFT code", "energy_above_hull_meV_per_atom": 4, "magnetic_order": "none"}, "notes_on_the_results": {"notes": ["The remaining notes are on the crystal's structure and ground state.", "The crystal's relaxation moved far from the starting structure."]}, "run_times": {"this_property": ["Our DFT code, r²SCAN single point with Bader charges (12 atoms, 480 k-points): 48 s on 4 vCPUs (AMD EPYC)."]}}